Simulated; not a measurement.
{"property": "XPS core-level shifts at a defect", "host": "β-Si₃N₄", "formula": "Si3N4", "space_group": "P6_3/m", "defect": "an interstitial Si", "symbol": "Si_i(+2)", "charge": 2, "series": ["Core-level shifts of the host's atoms around native defects in β-Si₃N₄"], "method": "Every value is calculated by DFT, and not measured, in the plane-wave PAW program VASP 6.6.1. The cell has 168 sites, on a lattice from r²SCAN in our DFT code, with one mean-value k-point, a cutoff of 410 eV and the PAW files N and Si_GW. The start is the lowest state of this charge in an earlier search of many sites, shapes and spins, in r²SCAN and HSE06. Its relaxation is in the meta-GGA r²SCAN, as a closed shell. That state's bonds, charges and core levels are used to choose at most three atoms, within 5.5 Å of the defect. On that structure, r²SCAN, the screened hybrid HSE06 and the GGA PBEsol give each one's binding energy as the difference of two total energies (ΔSCF), without and with a whole core hole. Its electron leaves the cell, the valence electrons relax, and the atoms and the other core electrons are held. The hole has no spin, and there is no spin–orbit coupling. Such an energy holds a constant of the PAW file, so only its shift is given, from a reference in the same supercell. Our own code aligns each cell with the perfect one by its far atoms' core levels, and takes out the potential of a charged defect's images, as Kumagai and Oba's point charges (Phys. Rev. B 89, 195205) in the crystal's calculated static permittivity. Bader charges are from critic2, with the smooth valence density summed in the whole density's basins, so they can differ from all-electron ones. The warm-ups start from neutral atoms' density, which in a charged cell draws a harmless warning from VASP's mixer (BRMIX).", "definitions": "A positive shift is to a higher binding energy. It's that between two peaks of one sample, with one Fermi level, in the limit of few defects. A defect that moves the Fermi level also moves all the peaks together, which isn't counted. A charged defect's own potential is counted, with no screening by free carriers or by a nearby defect of the other sign. The initial-state part is from the Kohn–Sham core level in the ground state, and the screening part is the rest, which is negative where the electrons screen the hole better than at the reference. The final state is the one that an SCF with a closed shell reached, and there are no satellites, widths or intensities. Few atoms lie beside a dilute defect, so a shift doesn't show that its peak could be seen. A small v is a vacancy.", "lab_check": "This method missed its lab check, whose mark was a mean miss of 25%. On 36 shifts of a host's atom with one or two known bonds changed, r²SCAN's mean miss was 0.63 eV, or 56% of the measured shifts' mean size (59% in HSE06 and 52% in PBEsol). Of the 34 that were measured at 0.3 eV or more, it gave 33 the right sign and 1 almost no shift, but it gave the smaller shift of Si–H in silicon the wrong sign. All are lines of O, C, Si, Ge or As, so no metal's line was checked, and none was measured at a lone defect in a bulk crystal. They are of the same bond at a surface, at an interface or in a film, where its strain, screening and charge differ. Our shift was too large in 13 of the 14 where our defect was charged (mostly O–H), and too small in 15 of the 22 where it was neutral. On 6 shifts between two forms of a guest, mostly in heavily doped or implanted samples, r²SCAN's mean miss was 2.55 eV (89%), with every sign right. Most of that miss is from two shifts in SiO₂ between forms of opposite charge, which it made about 2.5 times too large.", "known_error": "In our tests in r²SCAN, a cell about twice as large moved 35 shifts at 16 charged defects by a mean 0.02 eV (1.5% of their mean size) and at most 0.08, and 12 shifts at 6 neutral ones by a mean 0.04 eV (6%) and at most 0.15, at a deep defect in silicon. A cutoff of 600 eV with harder PAW files for the light elements moved 20 shifts by a mean 0.01 eV (0.7%). Like atoms' core levels in the perfect cells differ by up to 0.04 eV, and mostly by under 0.01, so a shift of under 0.1 eV means little. Searching 47 defects again, with three times the random moves, found a state that was over 0.1 eV lower at 5 of their 154 stable charges (3%), all in oxides.", "notes": ["In our tests on a few gas molecules, the frozen core of this PAW file for Si made Si 2p shifts about 10% larger than all-electron ΔSCF's in PySCF with bonds to F or Cl, and about 20% with bonds to O."], "lines": [{"line": "Si 2p", "atom": "Si1", "which": "part of the defect itself, on no site of Si's own or sharing one", "neighbours_in_r²SCAN": "4 N at 2.06 to 2.52 Å and 1 Si at 2.62 Å", "Bader_charge_in_r²SCAN_e": 1.3, "against": "the line of Si in the perfect crystal", "note": "With the hole the lowest empty level lies only 0.14 eV in r²SCAN and 0.10 eV in PBEsol above the highest filled one, at this k-point. So some charge may have fallen towards that hole, or another final state may lie close by, and this shift is less sure.", "shift_eV": {"r²SCAN": 1.2, "HSE06": 1.7, "PBEsol": 1.29}, "agreement_between_methods": "The three methods agree on the sign. They span 0.50 eV, or 36% of their mean size.", "parts_in_r²SCAN_eV": {"initial_state": 1.69, "screening": -0.49}, "alignment_and_images_included_in_r²SCAN_eV": 0.97, "reference_sites_in_r²SCAN": [{"neighbours": "4 N at 1.73 to 1.74 Å", "Bader_charge_e": 3.08}]}, {"line": "N 1s", "atom": "N2", "which": "the N whose bonds the defect changes most, or one of several such, which is on or near a site of its own, 2.1 Å from the nearest part of the defect", "neighbours_in_r²SCAN": "4 Si at 1.79 to 2.06 Å", "Bader_charge_in_r²SCAN_e": -2.33, "against": "the line of N on the same kind of site in the perfect crystal", "shift_eV": {"r²SCAN": 2.04, "HSE06": 2.08, "PBEsol": 1.93}, "shift_from_the_mean_line_of_all_its_sites_eV": {"r²SCAN": 2.14, "HSE06": 2.18, "PBEsol": 2.03}, "agreement_between_methods": "The three methods agree on the sign. They span 0.15 eV, or 7% of their mean size.", "parts_in_r²SCAN_eV": {"initial_state": 2.47, "screening": -0.43}, "alignment_and_images_included_in_r²SCAN_eV": 0.95, "reference_sites_in_r²SCAN": [{"is_this_atom's": true, "share": 0.75, "neighbours": "3 Si at 1.73 to 1.74 Å", "Bader_charge_e": -2.31, "shift_from_the_mean_eV": 0.1}, {"share": 0.25, "neighbours": "3 Si at 1.73 Å", "Bader_charge_e": -2.31, "shift_from_the_mean_eV": -0.3}]}], "structure_in_r²SCAN": {"shape": "One Si lies between the sites, with 4 N at 2.06 to 2.52 Å and 1 Si at 2.62 Å.", "largest_force_eV_per_Å": 0.02, "nearest_and_most_shifted_atoms": {"columns": "atom, x, y and z (Å from the defect's middle), Bader charge (e), and initial-state shift (eV; N 1s and Si 2p) from its own site in the perfect crystal, or for one of the defect's own atoms from its reference", "rows": ["Si1 0.000 0.000 0.000 +1.30 +1.69", "N2 -0.985 1.709 0.596 -2.33 +2.47", "N3 1.252 1.514 -0.771 -2.31 +2.48", "N4 -2.369 -0.152 -0.804 -2.27 +1.65", "N5 2.380 -0.535 0.628 -2.27 +1.57", "Si6 -0.283 2.459 -0.870 +3.06 +1.61", "Si7 2.286 1.215 0.681 +3.07 +1.42", "Si8 -2.560 0.791 0.656 +3.07 +1.38", "N9 -1.409 -2.366 0.633 -2.30 +1.03", "N10 1.020 -2.539 -0.809 -2.29 +1.08", "N11 1.356 1.598 2.083 -2.29 +1.33", "Si12 2.447 -1.537 -0.829 +3.08 +1.04", "Si13 -2.252 -1.927 -0.823 +3.08 +1.01", "N14 -1.042 1.830 -2.271 -2.30 +1.24", "Si15 0.199 -3.059 0.642 +3.08 +0.88", "Si16 -0.215 2.337 2.119 +3.07 +1.32"]}, "primitive_cell_Å": ["0.0000 0.0000 -2.9061", "3.8027 -6.5865 0.0000", "-7.6055 0.0000 0.0000"], "supercell_matrix": [[0, 2, 1], [0, 1, -1], [-4, -1, 0]], "nearest_image_Å": 13.2}, "run_times": ["r²SCAN relaxation in VASP, with core levels and a triplet's single point (169 atoms): 850 s on 16 vCPUs (Intel Xeon).", "r²SCAN relaxation of the perfect cell in VASP, with core levels and Bader charges (168 atoms): 447 s on 16 vCPUs (AMD EPYC).", "r²SCAN single point in VASP, and its Bader charges in critic2, 2 runs (168 to 169 atoms): 166 to 265 s each on 16 vCPUs (AMD EPYC, Intel Xeon).", "r²SCAN single points without a core hole and with each, in VASP, from a semilocal warm-up, 3 runs (168 to 169 atoms): 382 to 1,200 s each on 16 vCPUs (AMD EPYC).", "HSE06 single point without a core hole, in VASP, from a semilocal warm-up, 2 runs (168 to 169 atoms): 640 to 684 s each on 16 vCPUs (AMD EPYC, Intel Xeon).", "HSE06 single point with a core hole, in VASP, from a semilocal warm-up, 5 runs (168 to 169 atoms): 701 to 873 s each on 16 vCPUs (AMD EPYC, Intel Xeon).", "PBEsol single points without a core hole and with each, in VASP, from a semilocal warm-up, 3 runs (168 to 169 atoms): 148 to 313 s each on 16 vCPUs (AMD EPYC, Intel Xeon).", "PBEsol single point without a core hole, in VASP, from a semilocal warm-up (168 atoms): 168 s on 16 vCPUs (AMD EPYC)."]}